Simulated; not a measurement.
{"formula": "AgCd2InSe4", "space_group": "I-42m", "property": "point defect", "of": {"defect": "Ag vacancy"}, "method": {"name": "HSE06 supercell at one k-point, with the atoms held where r²SCAN+rVV10 left them after a search in PBEsol, and corrected for its size", "program": "VASP 6.6.1, with our DFT code for the band gap and the permittivities, and pydefect 0.10.1 for the correction", "known_error": "This sort of defect wasn't checked systematically, but donors' levels deeper than 0.1 eV were 0.3 eV from measured ones on average, and anion vacancies' 0.5 eV."}, "notes": ["Charges from +1 to −1 were calculated, in a supercell of 48 atoms whose images lie 11.4 Å apart. There, at one mean-value k-point, away from Γ, VASP relaxed eight defect structures with PBEsol, and then, with r²SCAN+rVV10, the best at each charge that the defect held. A relaxation stops, often at its first step in the second functional, once it is predicted to gain under 4 meV more in the first or 8 meV in the second, and that gain is counted. One that runs out of steps may have up to 50 meV left. The size correction (after Kumagai and Oba) uses a static permittivity of 10.4 to 10.6 by axis.", "A shallow level's depth isn't the hybrid's own, since the model takes its mass and permittivity from the study in r²SCAN.", "The remaining notes are on the crystal's structure and ground state.", "r²SCAN+rVV10 puts Cu's and Ag's filled d levels too high, so such a compound's gap is typically 0.6 to 1.1 eV too narrow, and can close."], "caution": "Some of these results are doubtful; see the notes after them.", "structure": {"cell": {"a": 6.115, "c": 11.978}, "sites": [["Ag", "2a", 0, 0, 0], ["Cd", "4d", 0, 0.5, 0.25], ["In", "2b", 0, 0, 0.5], ["Se", "8i", 0.2468, 0.2468, 0.3769]], "relaxed_in": "r²SCAN+rVV10", "starting_structure": "a calculated one from the Alexandria database"}, "values": {"host_band_gap_eV": 1.19, "stable_charges": [0, -1], "transition_levels": [{"charges": "0/-1", "above_valence_band_eV": 0.07, "below_conduction_band_eV": 1.13, "kind": "shallow acceptor"}]}, "ground_state": {"method": "r²SCAN+rVV10", "program": "our DFT code", "energy_above_hull_meV_per_atom": 1, "magnetic_order": "none"}, "notes_on_the_results": {"notes": ["VASP then ran HSE06 on three of the defect's structures and on the perfect cell, with the atoms held. Those are the states that were stable in r²SCAN or might become so, and the hybrid hasn't tested any other charge. The valence-band top is the perfect cell's highest level, moved by r²SCAN's step from its k-point to the true top, and the gap of 1.2 eV is HSE06's by our DFT code.", "As the Fermi level rises through the gap, the defect's charge goes from 0 to −1. (0/−1) is shallow: no deeper state of its hole was found, and a hydrogen-like model with a calculated band mass of 0.52 free-electron masses binds it by roughly 0.065 eV. No positive state was found to be stable in the gap (though +1 misses by only 0.05 eV).", "Counting from the valence-band top, the study from r²SCAN+rVV10's energies, in the same gap, has (0/−1) shallow, about 0.065 eV from the valence-band top by a hydrogen-like model.", "At a charge of −1, its 4 nearest Se (at first 2.64 Å away) move about 0.2 Å inwards.", "In HSE06 some of the charge is in a band at a charge of 0, so that state is left out.", "These further numbers aren't settled. A state at a charge of 0 isn't counted, since some of the charge is in a band. If it is counted, then by HSE06's own states, at +1, 0 and −1, (0/−1) lies 0.03 eV above the valence-band top. The energy of so spread a hole depends on the cell. At its one k-point, the perfect crystal's highest filled level lies 0.19 eV below the valence-band top, and the hole gains up to 0.10 eV by exchange with itself."]}, "run_times": {"this_property": ["Our DFT code, r²SCAN single point, 2 runs (8 atoms): 6 s (75 k-points) and 12 s (200 k-points) on 4 vCPUs (Intel Xeon 6975P-C).", "Our DFT code, r²SCAN single point with band energies, 3 runs (8 atoms): from 8 s (75 k-points, bands at 4 k-points) to 14 s (5×5×5 k-mesh, bands at 70 k-points) on 4 vCPUs, summing to 31 s.", "Our DFT code, HSE06 single point (8 atoms, 75 k-points): 36 s on 16 vCPUs (AMD EPYC).", "Our DFT code, r²SCAN DFPT Γ-point phonons, permittivity and Born charges with their ground state (8 atoms, 200 k-points, further k-points of its own for the field's response): 4.3 min on 4 vCPUs (Intel Xeon 6975P-C).", "pydefect, finite-size charge corrections, 9 runs: 2 to 4 s each on 4 vCPUs, summing to 21 s.", "Its runs, timed or not, include those on the perfect crystal, and the semilocal search for the defect's structures."]}}